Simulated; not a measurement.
{"formula": "Hf2ZrNi4Bi4", "space_group": "I-42m", "property": "effective masses", "method": {"name": "r²SCAN without spin–orbit coupling or phonons, as the bare bands' conductivity masses, averaged over each edge's carriers at 300 K", "program": "The DFT code and BoltzTraP2 26.3.1", "known_error": "We have no test on the edges of a gap that may lie between d levels, whose masses depend strongly on the functional."}, "notes": ["A carrier's mass is the harmonic mean over directions.", "The distance to the next band is the least at one k-point, among the states within 0.1 eV of the edge.", "Spin–orbit coupling on its heavy atoms can change the masses markedly.", "Coordinates of k are in the reciprocal axes of the conventional cell."], "caution": "The crystal's structure or ground state is in some doubt; see the notes after the results.", "values": {"electron_mass_mₑ": 0.8, "electron_masses_by_direction_mₑ": {"in the ab plane": 1.1, "along c": 0.54}, "electron_density_of_states_mass_mₑ": 1.2, "effective_density_of_conduction_states_at_300_K_per_cm3": 3.5e+19, "conduction_bottom_at": "zone-boundary point k = (0, 0, 1)", "distance_to_the_next_conduction_band_eV": 0.01, "hole_mass_mₑ": 0.64, "hole_masses_by_direction_mₑ": {"in the ab plane": 0.43, "along c": 13}, "hole_density_of_states_mass_mₑ": 1.9, "effective_density_of_valence_states_at_300_K_per_cm3": 6.4e+19, "valence_top_at": "zone-boundary point k = (0.5, 0.5, 0)", "distance_to_the_next_valence_band_eV": 0.0}, "structure": {"cell": {"a": 6.191, "c": 12.17}, "sites": [["Hf", "4d", 0, 0.5, 0.25], ["Zr", "2a", 0, 0, 0], ["Ni", "8i", 0.2347, 0.2347, 0.1311], ["Bi", "4c", 0, 0.5, 0], ["Bi", "4e", 0, 0, 0.2686]], "relaxed_in": "r²SCAN", "starting_structure": "a calculated one from the Open Quantum Materials Database"}, "ground_state": {"method": "r²SCAN", "program": "dft", "energy_above_hull_meV_per_atom": 0, "magnetic_order": "none"}, "notes_on_the_results": {"notes": ["The remaining notes are on the crystal's structure and ground state.", "Spin–orbit coupling narrows the gap in r²SCAN little, if at all. In our tests on such compounds of Pb, Bi or Po, that gap was typically 20 to 30% narrower than HSE06's, which may itself be too wide."]}, "run_times": {"this_property": ["r²SCAN single point with band energies (11 atoms, 5×5×5 k-mesh, bands at 30 k-points): 27 s on 4 vCPUs (AMD EPYC).", "r²SCAN single point with band energies, 5 runs (11 atoms, 5×5×5 k-mesh): from 19 s (bands at 252 k-points) to 40 s (bands at 320 k-points) on 16 vCPUs (AMD EPYC), summing to 2.5 min.", "BoltzTraP2, band interpolation and Boltzmann transport (11 atoms, 7 bands, 686 irreducible k-points): 16 s on 4 vCPUs (AMD EPYC).", "Together these used 42 vCPU-minutes."]}}